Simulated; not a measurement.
{"formula": "CaPdCuAs2", "space_group": "I-4m2", "property": "Bader charges", "method": {"name": "r²SCAN, with Bader's analysis of the density", "program": "our DFT code", "known_error": "In our tests on over 100 crystals, our DFT code's and VASP's mean charges of an element differed by 0.01 e in the median, and by about 0.3 e at most, in perchlorates, where our DFT code's match a calculation with all the electrons."}, "notes": ["A Bader charge is not an oxidation state: in a salt it's usually smaller, and in an alloy it also counts how the atoms share the space.", "Our own script averages the atoms' charges, and gives any maximum of the density on a bond between two like atoms of a non-metal or metalloid to those atoms.", "Electrons between the atoms, as in an electride, count as an atom's unless the density has a maximum there."], "values": {"mean_charges_e": {"Ca": 1.44, "Pd": -0.4, "Cu": 0.18, "As": -0.61}, "mean_basin_volumes_Å3": {"Ca": 13.8, "Pd": 19.5, "Cu": 13.9, "As": 22.0}}, "structure": {"cell": {"a": 4.18, "c": 10.459}, "sites": [["Ca", "2a", 0, 0, 0], ["Pd", "2c", 0, 0.5, 0.25], ["Cu", "2d", 0, 0.5, 0.75], ["As", "4e", 0, 0, 0.3813]], "relaxed_in": "r²SCAN", "starting_structure": "a calculated one from the Alexandria database"}, "ground_state": {"method": "r²SCAN", "program": "our DFT code", "energy_above_hull_meV_per_atom": 40, "magnetic_order": "none"}, "run_times": {"this_property": ["Our DFT code, r²SCAN single point with Bader charges (5 atoms, 972 k-points): 22 s on 4 vCPUs (AMD EPYC)."]}}